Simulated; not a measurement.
{"title": "Selective deposition: MoCl₅ [molybdenum pentachloride] on a layer of the inhibitor benzotriazole on bare W(110)", "layer": {"each_molecule_binds_by": "benzotriazole → C₆H₅N₃*", "molecules_in_the_full_cell": 3, "molecules_per_nm2": 2.0, "note": "The layer is taken as given here, whether or not it would form and last at a process's temperature."}, "notation": "A star marks what is bound to the surface, and an inhibitor's group is written as its formula in square brackets.", "series": [{"series": "Selective deposition: MoCl₅ [molybdenum pentachloride] on a layer of benzotriazole on each surface", "what_changes": "the surface"}, {"series": "Selective deposition: each precursor on a layer of benzotriazole on bare W(110)", "what_changes": "the precursor"}, {"series": "Selective deposition: MoCl₅ [molybdenum pentachloride] on a layer of each inhibitor on bare W(110)", "what_changes": "the inhibitor"}], "method": {"slab": "The slab was cut from the bulk crystal, with 4 atomic layers. The lowest 2 are held at the bulk's places. Its pattern was then repeated in a wider cell. Learned potentials proposed the layer's packing. For this record DFT relaxed all but the 42 held atoms of the slab's 126 (W₈₄C₁₈H₁₅N₉), in a periodic cell of 12.94 by 12.94 Å at 118° (1.48 nm²) that is 25 Å high. Those atoms and that height are the full layer's.", "dft": "Plane-wave PAW DFT, with a cutoff of 510 eV (around which the plane waves fade out), a 2×2 mesh of k-points shifted from Γ by 0.5 and 0.5 of a step, Gaussian smearing of 0.2 eV and a dipole correction. Each gas is one molecule in a box, at the same cutoff. Structures were converged on r²SCAN+rVV10's own forces, to 0.05 eV/Å, or at worst 0.1, unless a doubt says otherwise, by our optimiser, in which a learned potential only chooses the next point. Each energy is then a single point with a search for lower electronic states, magnetic ones included. The values in optB88-vdW and rev-vdW-DF2 are such single points on r²SCAN+rVV10's structures, and not those methods' own minima or saddles.", "search": "The structures were proposed by the potential PET-MAD (PET-MAD-S 1.6, learned from r²SCAN without spin), with D3(BJ) added. For binding, the whole precursor was dropped on the layer from up to 32 starts, and the lowest were briefly annealed with the layer. A reaction's own start counts as bound too, unless the potential's way in to it has a hump that would hinder it. A lower start behind such a hump is noted, or listed as a reaction if it binds by over 1.8 eV. Each search's energies count from the lowest, in DFT, of a few forms of the layer alone, among them any lower one that it had itself made. These reactions were searched, unless a note says otherwise: the sort that is fastest on the clean face and up to two others, at the roomiest places that the layer leaves, and the likeliest of a few sorts of attack on the inhibitor. For each, the precursor was lowered into the layer from up to 32 starts, held with its bonds half made, and annealed. The lowest structures were climbed to saddles, or scanned along those bonds. Where the top was low, the precursor was also drawn back out by stages, to look for a higher point on its way in. DFT then converged the best path's top and its products, but didn't follow the path between them. A saddle has a negative curvature in DFT along the reacting bonds, and may have soft unstable motions besides. Where none was reached, the top is a structure that springs held, without the springs' energy, which can lie above or below the true saddle. Where the way in has a top too, the values are for the one whose free energy at 500 K is estimated to be higher, and each rate takes whichever is higher by its own method and temperature. A second learned potential also annealed some of the best structures, and its structure is used where DFT found that clearly lower. A lower pose or path, or another reaction altogether, may exist.", "warnings": "The optimiser's points go through the program's interface for dynamics, which can warn of a trajectory's energy whenever the search jumps to an unrelated structure. A real change of electronic state at a given structure shows against its single point, and is then listed as a doubt.", "states": "All of these are r²SCAN+rVV10's, unless a key names another method. An atom's number is its place in the cell, and a bonded neighbour is any atom within about 1.3 times the sum of the covalent radii, which at a saddle can be a mere contact. Energies count from the surface before the step, with any arriving gas far away. Atoms' moments are Hirshfeld's. The dipole is the whole cell's, and is positive where its positive end is on top. The room above a site is the mean distance to the inhibitors' nearest heavy atom from points 1.5, 3 and 4.5 Å above it, each counted up to 6 Å. Positions are those of the precursor and the atoms that hold it, with the vacuum along +z.", "rates": "Rates are by transition-state theory, from each named method's energies on r²SCAN+rVV10's structures, with a value for each temperature. The spread is the range of the methods' logarithms. rev-vdW-DF2 and optB88-vdW are close kin, so their agreement shows little. Gases are ideal, with their translation, rigid rotation, symmetry number and spin. Vibrations from the clean face are r²SCAN+rVV10's harmonic ones for the same sort of state without the inhibitor, so they leave out any entropy that crowding takes. Estimated vibrations come from a rule of ours, which turns a gas's rigid motions into soft vibrations and is fitted to calculated ones, so their prefactors are only typical ones. On 919 calculated states, most of them outside that fit, it misses the free energy's thermal part by 12% on average (about 13-fold in a rate at 280 °C), and by far more with bulky ligands, so it's shifted to match a like calculated state where there is one. Every site is taken to cover 0.2 nm², to match the calculated one, to ignore its neighbours and to trap each molecule that strikes it while it's empty. Desorption follows from that by detailed balance. “At once” marks a constant over kT/h, about 10¹³ s⁻¹, where this theory fails and no spread is given. A reaction's rate is how fast an unreacted site is converted for good, if that were its only reaction. A product can fall back until its by-product leaves, or until a further step uses it up, which is assumed to take a second. Only the time that a site spends unreacted is counted, so a rate can exceed that step's. A reaction with no barrier, whose product lies below the bound molecule, is taken straight from the gas, with no wait as that molecule, so its rate is an upper limit. The rate includes the wait for a molecule, so it can't exceed the collisions, and methods that all reach that limit may still differ on the barrier. Tunnelling, other conformers and a weakly bound molecule's free gliding are left out, so the spread isn't the whole error. These are single steps on an ideal face, and not rates of growth."}, "known_errors": ["This method's transition states missed our check against measurements: r²SCAN+rVV10 put 18 of 19, mostly of small molecules on silicon and metals, lower against the gas than experiments do, and was off by 0.38 eV on average (76% of their mean size, or 3.7 decades in a rate at 250 °C), and rev-vdW-DF2 by 0.30 eV (59%). A second check judged r²SCAN+rVV10's mean errors by pass marks that we fixed beforehand. Its measurements are mostly of small molecules, and its desorptions mostly of weakly bound ones, near 200 K. The 55 free-energy barriers to desorption from metals were 22% off, mostly too high, which passes, but is no better than guessing one value for all (rev-vdW-DF2 was 30% off, mostly too low, and misses). Without Au and Ag r²SCAN+rVV10's error is 32%, which would miss. The 31 on bare oxides and graphite were 18% off, which passes (rev-vdW-DF2 was 29% off, and misses). The 20 prefactors of desorption were 1.5 decades off, mostly too high, which only just passes, but is no better than guessing one value for all. The 16 free-energy barriers to a first reaction on metals were 26% off, mostly too low, which misses (rev-vdW-DF2 was 26% off, mostly too low, and misses). The 14 free-energy barriers to a layer's decomposition on metals were 51% off, mostly too high, which misses, and is no better than guessing one value for all (rev-vdW-DF2 was 50% off, and misses). The worst was four times too high, in a perfect layer that left its fragments no free site, and 3 more layers gave no value. The 10 chances that a precursor reacts at a collision were 4.2 decades off, too high in 8, which misses, and is no better than guessing one value for all (rev-vdW-DF2 was 4.0 decades off, too high in 8, and misses). About half of those references are our estimates from the dose that saturates a face, whereas the calculation is for its best site. The 12 chances that H₂ or CH₄ reacts at a collision with a metal were 1.6 decades off, too high in 12, which passes (rev-vdW-DF2 was 1.0 decades off, too high in 10, and passes). The 43 full layers' densities were 27% off, which misses. On metals the outcome was right for 42 of 43 molecules that react on heating, and 18 of 27 that leave whole, which misses. Another 5 of its slowest cases hadn't ended. No rate was checked for a precursor of Mo, Ru or Hf, on a native oxide, or for any precursor on a layer.", "The layer is one packing in a small periodic cell, on an ideal slab, and a missing molecule repeats in every cell. A real layer has a range of gaps, and boundaries and dirt, and can spread aside to make room. A co-reactant can also change it, as by hydrolysing a silane's remaining ligands. So these numbers don't say whether a real film grows. No barrier in a layer has been checked against a measurement.", "Forty cases on layers were searched again, from another seed and with twice the effort. In r²SCAN+rVV10, 76 bound states moved by 0.06 eV on average (5% of the binding), and three were lower by 0.2 to 0.9 eV. 126 reactions' tops moved by 0.15 eV (13% of their mean distance from the gas's level): 12 were lower by 0.2 to 1.3 eV, and 14 higher by 0.2 to 1.0. So the fastest rate at 250 °C moved over a hundredfold on 17 of 75 faces. Both searches share their potentials and their rules for sites, and can miss the same path.", "Outside the rates, energies are electronic ones, extrapolated to no smearing, with no zero-point, thermal or entropy terms and no spin–orbit coupling. They hold for this slab and coverage, and the slab's size wasn't varied for this case.", "These are calculated steps on ideal slabs, and no forecast of whether or where a film grows, even where the methods agree. A rule that we built on such steps called 22 of 50 published cases of selective deposition rightly (44%), where always saying “no selectivity” gets 25."], "on_the_full_layer": {"the_layer_alone": {"room_above_the_roomiest_site_Å": 3.1, "work_function_eV": 3.67, "dipole_e_Å": 1.13}, "binding": {"value": {"quantity": "adsorption energy of the whole precursor, which is negative where it binds", "eV": {"r²SCAN+rVV10": -2.26, "optB88-vdW": -1.96, "rev-vdW-DF2": -1.77}, "agreement": "The slab's 3 methods with dispersion agree on the sign, and span 0.49 eV, or 22% of r²SCAN+rVV10's value."}, "held_by": "bonding of its Mo to an inhibitor's N, bonding of its Cl to the face's W and hydrogen bonding of its Cl to an inhibitor's H", "shortest_distances_Å": {"its Cl to an inhibitor's H": 2.19, "its Cl to the face's W": 2.6, "its Mo to an inhibitor's N": 2.3}, "height_of_its_Mo_above_the_undisturbed_layer's_highest_heavy_atom_Å": 0.3, "bader_charge_of_the_bound_molecule_e": -0.95}, "reactions": [{"sort": "scission of its Mo–Cl bond", "equation": "MoCl₅ → MoCl₄* + Cl*", "outcome": "DFT converged a saddle. That top lies below the bound precursor, so no barrier from there was found.", "doubts": ["Some of these results are doubtful; see the notes after them."], "values": [{"quantity": "energy of the saddle, from the layer and the gas apart", "eV": {"r²SCAN+rVV10": -4.62, "optB88-vdW": -4.71, "rev-vdW-DF2": -4.34}, "agreement": "The slab's 3 methods with dispersion agree on the sign, and span 0.37 eV, or 8% of r²SCAN+rVV10's value."}, {"quantity": "that top less the same reaction's on the clean face, each from its own reactants apart, in its own cell and at its own best site, which needn't be the same one", "eV": {"r²SCAN+rVV10": 2.14, "optB88-vdW": 1.28, "rev-vdW-DF2": 1.8}, "agreement": "The slab's 3 methods with dispersion agree on the sign, and span 0.86 eV, or 40% of r²SCAN+rVV10's value."}, {"quantity": "reaction energy with all the products on the surface, from the layer and the gas apart", "eV": {"r²SCAN+rVV10": -5.02, "optB88-vdW": -5.05, "rev-vdW-DF2": -4.65}, "agreement": "The slab's 3 methods with dispersion agree on the sign, and span 0.40 eV, or 8% of r²SCAN+rVV10's value."}], "notes": ["In rev-vdW-DF2 the atoms' moments differ much from r²SCAN+rVV10's in the products on the surface."], "states": [{"state": "the reaction's top", "energy_eV": -4.62, "lengths_Å": {"Mo127–Cl130": 3.02, "Mo127–W68": 3.02, "Cl130–W84": 3.29}, "height_of_its_Mo_above_the_undisturbed_layer's_highest_heavy_atom_Å": -1.7, "bonded_neighbours_Å": {"W68": "Cl131 2.54, Cl130 2.66, 10 W at 2.68 to 3.25, Mo127 3.02", "W84": "Mo127 2.65, 10 W at 2.69 to 3.17", "Mo127": "Cl128 2.39, Cl131 2.43, Cl129 2.49, Cl132 2.62, W64 2.58, W84 2.65, W68 3.02", "Cl130": "W67 2.43, W68 2.66"}, "bader_charges_e": {"W68": 0.28, "W84": 0.13, "Mo127": 1.01, "Cl130": -0.6}, "moments_muB": {"cell": 0.46, "W68": -0.01, "W84": -0.06, "Mo127": 0.57, "Cl130": 0.0}, "work_function_eV": 4.3, "dipole_e_Å": 0.61}, {"state": "the products on the surface", "energy_eV": -5.02, "lengths_Å": {"Mo127–Cl130": 4.78, "Mo127–W68": 3.32, "Cl130–W84": 4.28}, "height_of_its_Mo_above_the_undisturbed_layer's_highest_heavy_atom_Å": -1.7, "bonded_neighbours_Å": {"W68": "Cl131 2.47, 10 W at 2.65 to 3.23, Mo127 3.32", "W84": "Mo127 2.54, 10 W at 2.69 to 3.16", "Mo127": "Cl128 2.35, Cl129 2.46, Cl132 2.48, Cl131 2.50, W84 2.54, W64 2.68, W68 3.32, W81 3.38", "Cl130": "W67 2.38, W66 2.68"}, "bader_charges_e": {"W68": 0.2, "W84": 0.05, "Mo127": 1.0, "Cl130": -0.58}, "moments_muB": {"cell": 0.76, "W68": -0.03, "W84": -0.08, "Mo127": 0.82, "Cl130": 0.0}, "work_function_eV": 4.09, "dipole_e_Å": 0.79}], "positions_Å": {"the reaction's top": "W64 2.26 3.86 12.61; W65 2.21 6.55 12.69; W67 5.15 -0.57 12.64; W68 5.03 2.17 12.80; W69 4.84 4.83 12.68; W81 -0.15 2.66 12.69; W84 2.54 1.11 12.65; Mo127 2.81 2.62 14.81; Cl128 2.83 2.00 17.12; Cl129 2.15 5.01 14.96; Cl130 4.91 0.45 14.83; Cl131 5.06 3.54 14.94; Cl132 0.24 2.24 15.13"}, "notes_on_the_results": {"doubts": ["Its saddle wasn't followed down to the reactants and the products.", "The search moved inhibitors by up to 3.4 Å across the face, and the energies include that. No barrier to those moves was calculated, so the layer may block more than this shows."]}}, {"sort": "the reaction of a pose as DFT relaxed it", "equation": "MoCl₅ → its products* (Mo–Cl parted)", "outcome": "A pose that the learned potential had reached from the gas, with springs keeping the precursor whole, reacted as DFT relaxed it. No barrier before that pose was searched for.", "values": [{"quantity": "reaction energy with all the products on the surface, from the layer and the gas apart", "eV": {"r²SCAN+rVV10": -2.66, "optB88-vdW": -2.38, "rev-vdW-DF2": -2.11}, "agreement": "The slab's 3 methods with dispersion agree on the sign, and span 0.55 eV, or 21% of r²SCAN+rVV10's value."}], "states": [{"state": "the products on the surface", "energy_eV": -2.66, "height_of_its_Mo_above_the_undisturbed_layer's_highest_heavy_atom_Å": 0.7, "bonded_neighbours_Å": {"Mo127": "Cl128 2.28, Cl129 2.29, Cl131 2.35, Cl132 2.40, Cl130 2.75"}, "bader_charges_e": {"Mo127": 1.71}, "moments_muB": {"cell": 2.59, "Mo127": 2.08}, "work_function_eV": 5.4, "dipole_e_Å": -0.29}]}], "not_searched": ["No further reaction was searched, since in the learned potential the precursor reacts freely with the face itself."], "rates": {"celsius": [250, 400, 550], "gas_pressure_Pa": 10, "log10_collisions_with_a_site_per_second": [4.1, 4.1, 4.0], "the_whole_molecule": {"vibrations": "estimated", "entropy_of_adsorption_J_per_mol_K_at_400_C_and_1_bar": -207, "desorption": {"log10_prefactor_per_second_at_400_C": 18.7, "arrhenius_activation_energy_eV_at_400_C": {"r²SCAN+rVV10": 2.18, "rev-vdW-DF2": 1.69, "optB88-vdW": 1.88}, "log10_rate_constant_per_second": {"r²SCAN+rVV10": [-2.3, 2.4, 5.3], "rev-vdW-DF2": [2.4, 6.0, 8.3], "optB88-vdW": [0.5, 4.6, 7.1], "spread": [4.7, 3.6, 3.0]}}, "log10_share_of_sites_taken_if_it_did_not_react": {"r²SCAN+rVV10": [0.0, 0.0, -1.3], "rev-vdW-DF2": [0.0, -1.9, -4.3], "optB88-vdW": [0.0, -0.6, -3.1], "spread": [0.0, 1.9, 3.0]}}, "reactions": [{"equation": "MoCl₅ → MoCl₄* + Cl*", "vibrations": "from the clean face and estimated", "over_its_transition_state_from_the_bound_molecule": {"log10_rate_constant_per_second": {"r²SCAN+rVV10": ["at once", "at once", "at once"], "rev-vdW-DF2": ["at once", "at once", "at once"], "optB88-vdW": ["at once", "at once", "at once"]}}, "log10_reverse_rate_constant_per_second": {"r²SCAN+rVV10": [8.4, 9.3, 9.8], "rev-vdW-DF2": [9.3, 9.9, 10.3], "optB88-vdW": [9.0, 9.7, 10.2], "spread": [0.9, 0.6, 0.5]}, "log10_chance_that_a_colliding_molecule_reacts_before_it_leaves": {"r²SCAN+rVV10": [0.0, 0.0, 0.0], "rev-vdW-DF2": [0.0, 0.0, 0.0], "optB88-vdW": [0.0, 0.0, 0.0], "spread": [0.0, 0.0, 0.0]}, "log10_rate_per_site_per_second_if_it_were_the_only_reaction": {"r²SCAN+rVV10": [4.1, 4.1, 4.0], "rev-vdW-DF2": [4.1, 4.1, 4.0], "optB88-vdW": [4.1, 4.1, 4.0], "spread": [0.0, 0.0, 0.0]}}, {"equation": "MoCl₅ → its products* (Mo–Cl parted)", "note": "No barrier was found on the path to its product. By r²SCAN+rVV10 at 550 °C its product mostly falls back, so its rate rests on the assumed further step, and would be higher if that is quicker.", "vibrations": "estimated", "log10_rate_per_site_per_second_if_it_were_the_only_reaction": {"r²SCAN+rVV10": [4.1, 4.1, 1.8], "rev-vdW-DF2": [4.1, 1.2, -1.6], "optB88-vdW": [4.1, 3.1, 0.1], "spread": [0.0, 2.9, 3.4]}}]}}, "on_the_layer_with_one_molecule_missing": {"the_layer_alone": {"room_above_the_roomiest_site_Å": 4.3, "work_function_eV": 3.93, "dipole_e_Å": 0.91}, "binding": {"value": {"quantity": "adsorption energy of the whole precursor, which is negative where it binds", "eV": {"r²SCAN+rVV10": -6.76, "optB88-vdW": -6.13, "rev-vdW-DF2": -6.2}, "agreement": "The slab's 3 methods with dispersion agree on the sign, and span 0.63 eV, or 9% of r²SCAN+rVV10's value."}, "held_by": "bonding of its Mo to the face's W and bonding of its Cl to the face's W", "shortest_distances_Å": {"its Mo to the face's W": 2.66, "its Cl to the face's W": 2.44}, "height_of_its_Mo_above_the_undisturbed_layer's_highest_heavy_atom_Å": 0.0, "bader_charge_of_the_bound_molecule_e": -1.79}, "reactions": [{"sort": "scission of its Mo–Cl bond", "equation": "MoCl₅ → MoCl₄* + Cl*", "outcome": "DFT converged a saddle, which in the learned potential leads from the whole precursor to the products. On the way in between the inhibitors, the potential found no hump that lay above both its own top of the reaction and a level 1.1 eV under the gas.", "values": [{"quantity": "energy of the saddle, from the layer and the gas apart", "eV": {"r²SCAN+rVV10": -6.47, "optB88-vdW": -5.92, "rev-vdW-DF2": -5.99}, "agreement": "The slab's 3 methods with dispersion agree on the sign, and span 0.55 eV, or 9% of r²SCAN+rVV10's value."}, {"quantity": "barrier, from the bound precursor to the saddle", "eV": {"r²SCAN+rVV10": 0.3, "optB88-vdW": 0.21, "rev-vdW-DF2": 0.21}, "agreement": "The slab's 3 methods with dispersion span 0.09 eV, or 30% of r²SCAN+rVV10's value."}, {"quantity": "that top less the same reaction's on the clean face, each from its own reactants apart, in its own cell and at its own best site, which needn't be the same one", "eV": {"r²SCAN+rVV10": 0.29, "optB88-vdW": 0.07, "rev-vdW-DF2": 0.15}, "agreement": "The slab's 3 methods with dispersion agree on the sign, and span 0.22 eV, or 76% of r²SCAN+rVV10's value."}, {"quantity": "reaction energy with all the products on the surface, from the layer and the gas apart", "eV": {"r²SCAN+rVV10": -6.62, "optB88-vdW": -6.02, "rev-vdW-DF2": -6.1}, "agreement": "The slab's 3 methods with dispersion agree on the sign, and span 0.60 eV, or 9% of r²SCAN+rVV10's value."}], "states": [{"state": "the reaction's top", "energy_eV": -6.47, "lengths_Å": {"Mo113–Cl115": 3.07, "Mo113–W65": 3.0, "Cl115–W70": 2.72}, "height_of_its_Mo_above_the_undisturbed_layer's_highest_heavy_atom_Å": -0.1, "bonded_neighbours_Å": {"W65": "Cl115 2.45, 10 W at 2.65 to 3.19, Mo113 3.00", "W70": "N104 2.05, N103 2.17, 10 W at 2.72 to 3.29, Cl115 2.72", "Mo113": "Cl117 2.36, Cl116 2.42, Cl118 2.50, Cl114 2.60, W64 2.62, W82 2.76, W65 3.00, W81 3.08", "Cl115": "W65 2.45, W70 2.72"}, "bader_charges_e": {"W65": 0.26, "W70": 0.78, "Mo113": 1.03, "Cl115": -0.61}, "moments_muB": {"cell": 0.54, "W65": 0.02, "W70": 0.0, "Mo113": 0.59, "Cl115": 0.0}, "work_function_eV": 4.69, "dipole_e_Å": 0.3}, {"state": "the products on the surface", "energy_eV": -6.62, "lengths_Å": {"Mo113–Cl115": 3.63, "Mo113–W65": 3.12, "Cl115–W70": 2.61}, "height_of_its_Mo_above_the_undisturbed_layer's_highest_heavy_atom_Å": -0.1, "bonded_neighbours_Å": {"W65": "Cl115 2.45, 10 W at 2.63 to 3.22, Mo113 3.12", "W70": "N104 2.05, N103 2.18, Cl115 2.61, 10 W at 2.74 to 3.27", "Mo113": "Cl117 2.34, Cl116 2.40, Cl118 2.46, Cl114 2.54, W64 2.58, W82 2.81, W81 3.02, W65 3.12", "Cl115": "W65 2.45, W70 2.61, W71 2.61"}, "bader_charges_e": {"W65": 0.24, "W70": 0.8, "Mo113": 1.01, "Cl115": -0.61}, "moments_muB": {"cell": 0.72, "W65": 0.01, "W70": 0.0, "Mo113": 0.73, "Cl115": 0.0}, "work_function_eV": 4.43, "dipole_e_Å": 0.51}]}, {"sort": "the reaction of a pose as DFT relaxed it", "equation": "MoCl₅ → its products* (Mo–Cl parted)", "outcome": "A pose that the learned potential had reached from the gas, with springs keeping the precursor whole, reacted as DFT relaxed it. No barrier before that pose was searched for.", "values": [{"quantity": "reaction energy with all the products on the surface, from the layer and the gas apart", "eV": {"r²SCAN+rVV10": -6.72, "optB88-vdW": -6.07, "rev-vdW-DF2": -6.2}, "agreement": "The slab's 3 methods with dispersion agree on the sign, and span 0.65 eV, or 10% of r²SCAN+rVV10's value."}], "states": [{"state": "the products on the surface", "energy_eV": -6.72, "height_of_its_Mo_above_the_undisturbed_layer's_highest_heavy_atom_Å": -0.3, "bonded_neighbours_Å": {"Mo113": "Cl115 2.39, Cl114 2.40, Cl117 2.41, W66 2.56, W65 2.62, W82 2.64, W71 3.41"}, "bader_charges_e": {"Mo113": 0.79}, "work_function_eV": 4.5, "dipole_e_Å": 0.45}], "positions_Å": {"the products on the surface": "W64 2.32 3.81 12.74; W65 2.09 6.50 12.69; W66 -0.60 8.17 12.70; W68 5.12 2.15 12.88; W69 4.84 4.89 12.61; W70 4.62 7.68 12.83; W71 1.88 9.25 12.63; W81 -0.19 2.65 12.59; W82 -0.43 5.44 12.70; W84 2.51 1.05 12.60; Mo113 0.45 6.94 14.69; Cl114 -1.04 5.12 15.15; Cl115 -0.11 8.02 16.75; Cl116 3.96 3.80 14.62; Cl117 2.81 7.27 15.07; Cl118 1.29 2.39 14.60"}}], "not_searched": ["No further reaction was searched, since in the learned potential the precursor reacts freely with the face itself."], "note_on_the_rates": "The bound precursor hardly leaves at these temperatures, so its metal is taken up however slowly it then reacts.", "rates": {"celsius": [250, 400, 550], "gas_pressure_Pa": 10, "log10_collisions_with_a_site_per_second": [4.1, 4.1, 4.0], "the_whole_molecule": {"vibrations": "estimated", "entropy_of_adsorption_J_per_mol_K_at_400_C_and_1_bar": -207, "desorption": {"log10_prefactor_per_second_at_400_C": 18.7, "arrhenius_activation_energy_eV_at_400_C": {"r²SCAN+rVV10": 6.68, "rev-vdW-DF2": 6.12, "optB88-vdW": 6.05}, "log10_rate_constant_per_second": {"r²SCAN+rVV10": [-45.7, -31.4, -22.3], "rev-vdW-DF2": [-40.3, -27.1, -18.8], "optB88-vdW": [-39.7, -26.7, -18.4], "spread": [6.0, 4.7, 3.9]}}, "log10_share_of_sites_taken_if_it_did_not_react": {"r²SCAN+rVV10": [0.0, 0.0, 0.0], "rev-vdW-DF2": [0.0, 0.0, 0.0], "optB88-vdW": [0.0, 0.0, 0.0], "spread": [0.0, 0.0, 0.0]}}, "reactions": [{"equation": "MoCl₅ → MoCl₄* + Cl*", "note": "By r²SCAN+rVV10 at 250 °C its product mostly falls back, so its rate rests on the assumed further step, and would be higher if that is quicker, as when its parts move apart on the metal or one of them desorbs.", "vibrations": "from the clean face and estimated", "over_its_transition_state_from_the_bound_molecule": {"log10_prefactor_per_second_at_400_C": 13.2, "log10_rate_constant_per_second": {"r²SCAN+rVV10": [9.8, 10.5, 11.0], "rev-vdW-DF2": [10.7, 11.2, 11.6], "optB88-vdW": [10.6, 11.2, 11.5], "spread": [0.9, 0.7, 0.6]}}, "log10_rate_per_site_per_second_if_it_were_the_only_reaction": {"r²SCAN+rVV10": [-0.9, -0.5, -0.2], "rev-vdW-DF2": [-0.5, -0.2, 0.0], "optB88-vdW": [-0.6, -0.3, -0.1], "spread": [0.4, 0.3, 0.2]}}, {"equation": "MoCl₅ → its products* (Mo–Cl parted)", "note": "No barrier was found on the path to its product. By r²SCAN+rVV10 at 250 °C its product mostly falls back, so its rate rests on the assumed further step, and would be higher if that is quicker.", "vibrations": "estimated", "log10_rate_of_first_reaching_its_product_per_site_per_second": {"r²SCAN+rVV10": [4.1, 4.1, 4.0], "rev-vdW-DF2": [4.1, 4.1, 4.0], "optB88-vdW": [4.1, 4.1, 4.0], "spread": [0.0, 0.0, 0.0]}, "log10_rate_per_site_per_second_if_it_were_the_only_reaction": {"r²SCAN+rVV10": [0.0, 0.2, 0.3], "rev-vdW-DF2": [0.5, 0.6, 0.7], "optB88-vdW": [-0.2, 0.0, 0.2], "spread": [0.7, 0.6, 0.5]}}]}}, "run_times": ["annealing of the layer with the learned potential PET-MAD and D3(BJ), 2 runs (112 to 126 atoms): 194 to 222 s each on 16 vCPUs (AMD EPYC, Intel Xeon).", "search for the precursor's poses on the layer with the learned potential PET-MAD and D3(BJ), 2 runs (118 to 132 atoms): 436 to 452 s each on 16 vCPUs (AMD EPYC).", "search for the precursor's reaction in the layer with the learned potential PET-MAD and D3(BJ), 2 runs (118 to 132 atoms): 1,113 to 1,730 s each on 16 vCPUs (AMD EPYC).", "r²SCAN+rVV10 relaxation of a molecule in the DFT code, with the learned potential PET-MAD choosing the steps (6 atoms): 102 s on 8 vCPUs (AMD EPYC).", "r²SCAN+rVV10 single point of a molecule in the DFT code, with a search for lower electronic states (6 atoms): 49 s on 8 vCPUs (AMD EPYC).", "r²SCAN+rVV10 relaxation, with the learned potential PET-MAD choosing the steps, 8 runs (118 to 132 atoms): 489 to 2,222 s each on 32 vCPUs (AMD EPYC, Intel Xeon).", "anneals by molecular dynamics, and relaxations with a learned potential, and not DFT, 4 runs (118 to 132 atoms): 135 to 178 s each on one shared H100.", "r²SCAN+rVV10 relaxation, with the learned potential PET-MAD choosing the steps, 3 runs (112 to 126 atoms): 47 to 263 s each on 16 vCPUs (AMD EPYC, Intel Xeon).", "r²SCAN+rVV10 single point, with a search for lower electronic states, 2 runs (112 to 126 atoms): 731 to 868 s each on 16 vCPUs (AMD EPYC).", "r²SCAN+rVV10 single point, with a search for lower electronic states, 8 runs (118 to 132 atoms): 263 to 2,100 s each on 32 vCPUs (AMD EPYC, Intel Xeon).", "r²SCAN+rVV10 search for a saddle in the DFT code, with the learned potential PET-MAD choosing the steps, 2 runs (118 to 132 atoms): 598 to 1,867 s each on 32 vCPUs (AMD EPYC).", "rev-vdW-DF2 single point, with a search for lower electronic states, 3 runs (112 to 126 atoms): 334 to 404 s each on 16 vCPUs (AMD EPYC).", "optB88-vdW single point, with a search for lower electronic states, 3 runs (112 to 126 atoms): 335 to 585 s each on 16 vCPUs (AMD EPYC, Intel Xeon).", "rev-vdW-DF2 single point of a molecule in the DFT code, with a search for lower electronic states (6 atoms): 35 s on 8 vCPUs (AMD EPYC).", "optB88-vdW single point of a molecule in the DFT code, with a search for lower electronic states (6 atoms): 52 s on 8 vCPUs (AMD EPYC).", "rev-vdW-DF2 single point, with a search for lower electronic states, 7 runs (118 to 132 atoms): 219 to 762 s each on 32 vCPUs (AMD EPYC, Intel Xeon).", "optB88-vdW single point, with a search for lower electronic states, 7 runs (118 to 132 atoms): 155 to 568 s each on 32 vCPUs (AMD EPYC, Intel Xeon)."]}